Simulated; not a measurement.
{"formula": "C10H13BiCl2O2", "space_group": "P-1", "property": "spin–orbit splittings at the band edges", "method": {"name": "r²SCAN with spin–orbit coupling", "program": "dft", "known_error": "In our tests on 11 semiconductors with no atom heavier than tellurium, r²SCAN's split-off energies were typically 5% under the measured ones (in Carrier and Wei, arXiv:cond-mat/0403409), while its gaps are usually too narrow, and its spin splittings have had only one test against measurement (Sakano et al., arXiv:1205.3005)."}, "notes": ["The bands, and so the gap, were made self-consistent with spin–orbit coupling, with no atom moved.", "The crystal has an inversion, which with time reversal keeps every level twofold, so no band's spins are split.", "Coordinates of k are in the reciprocal axes of the conventional cell.", "The remaining notes are on the crystal's structure and ground state.", "In a crystal of molecules, the gap in r²SCAN+rVV10 was typically 35 to 45% narrower than by G₀W₀ in our tests.", "With spin–orbit coupling a gap in r²SCAN+rVV10 is usually too narrow, so it needn't be nearer the real one than the gap without."], "values": {"r²SCAN_gap_without_the_coupling_eV": 3.71, "r²SCAN_gap_with_the_coupling_eV": 3.26, "valence_top_at": "near k = (0.5, 0.5, 0.08)", "conduction_bottom_at": "near k = (−0.25, 0.42, 0.08)", "valence_spin_splitting_meV": 0, "valence_spin_splitting_coefficient_α_eV_Å": 0, "conduction_spin_splitting_meV": 0, "conduction_spin_splitting_coefficient_α_eV_Å": 0}, "structure": {"cell": {"a": 8.327, "b": 8.783, "c": 9.289, "alpha": 66.95, "beta": 78.52, "gamma": 76.65}, "sites": [["H", "2i", 0.001, 0.5071, 0.2108], ["H", "2i", 0.0271, 0.2864, 0.2541], ["H", "2i", 0.0904, 0.7505, 0.933], ["H", "2i", 0.1128, 0.7957, 0.0988], ["H", "2i", 0.1303, 0.5941, 0.3741], ["H", "2i", 0.1996, 0.3931, 0.1618], ["H", "2i", 0.2401, 0.0278, 0.0524], ["H", "2i", 0.2919, 0.7094, 0.9944], ["H", "2i", 0.3225, 0.4848, 0.3118], ["H", "2i", 0.317, 0.6616, 0.527], ["H", "2i", 0.3717, 0.2846, 0.988], ["H", "2i", 0.3909, 0.5739, 0.7956], ["H", "2i", 0.4177, 0.9526, 0.941], ["C", "2i", 0.0869, 0.3877, 0.2462], ["C", "2i", 0.1711, 0.7929, 0.9834], ["C", "2i", 0.214, 0.4729, 0.4023], ["C", "2i", 0.2658, 0.4191, 0.5628], ["C", "2i", 0.2647, 0.2541, 0.6671], ["C", "2i", 0.2937, 0.0304, 0.9341], ["C", "2i", 0.3015, 0.2058, 0.8206], ["C", "2i", 0.3139, 0.5336, 0.6089], ["C", "2i", 0.345, 0.3216, 0.8679], ["C", "2i", 0.3544, 0.4838, 0.7607], ["Bi", "2i", 0.2257, 0.059, 0.5837], ["O", "2i", 0.1283, 0.35, 0.3996], ["O", "2i", 0.191, 0.9589, 0.8791], ["Cl", "2i", 0.1029, 0.9244, 0.3357], ["Cl", "2i", 0.4692, 0.1486, 0.3109]], "relaxed_in": "r²SCAN+rVV10", "starting_structure": "a measured one from the Crystallography Open Database"}, "ground_state": {"method": "r²SCAN+rVV10", "program": "dft", "energy_above_hull_meV_per_atom": 192, "magnetic_order": "none"}, "notes_on_the_results": {"notes": ["Without the coupling, neither edge is a threefold level that lies clear of the other bands, so no split-off energy is given."]}, "run_times": {"this_property": ["r²SCAN single point, 2 runs (56 atoms): 6 s (3×3×3 k-mesh) and 12 s (80 k-points) on 16 vCPUs (AMD EPYC).", "r²SCAN single point with band energies, 3 runs (56 atoms, 3×3×3 k-mesh): from 9 s (bands at 15 k-points) to 18 s (bands at 78 k-points) on 16 vCPUs (AMD EPYC), summing to 42 s.", "r²SCAN+SOC single point with band energies (56 atoms, 3×3×3 k-mesh, with a search for the band edges over many further k-points): 32 s on 16 vCPUs (AMD EPYC).", "Together these used 25 vCPU-minutes."]}}